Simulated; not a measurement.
{"material": "amorphous Si₅₂Ge₃₄Al₁₄ oxide", "nominal_atomic_percent": {"Al": 4.78, "Ge": 11.6, "O": 65.87, "Si": 17.75}, "how_its_cells_were_made": "The learned potential PET-MAD-S 1.6 cooled 6 melts of about 100 atoms (starting temperature 3900 to 4400 K) at 86 to 96 K/ps, with its pressure corrected to DFT's, to 45% of their starting temperature, and then to 300 K in a few ps. VASP, in r²SCAN+rVV10 without spin, then relaxed each glass's atoms and volume at 0 K. Springs kept the hot anions from pairing. So fast a quench leaves more disorder than a real glass has, and the composition may really crystallise or unmix.", "cell": "Number 4 of 6. One cell's values scatter about the glass's.", "atoms_in_the_cell": {"Al": 4, "Ge": 12, "O": 66, "Si": 18}, "structure": {"method": "A learned potential's quench, last relaxed in r²SCAN+rVV10 by our DFT code.", "cubic_cell_side_angstrom": 11.534, "positions_angstrom": {"Al": [[3.09, 0.86, 0.56], [5.3, 11.05, 8.76], [10.48, 4.53, 10.81], [0.98, 8.97, 4.85]], "Ge": [[8.63, 6.28, 5.4], [3.8, 6.83, 10.41], [7.54, 3.91, 10.54], [8.76, 1.51, 0.34], [10.79, 5.77, 7.86], [8.05, 8.44, 2.91], [7.26, 8.86, 7.93], [0.9, 10.38, 11.02], [11.42, 2.08, 4.73], [0.3, 1.7, 11.52], [1.68, 4.09, 6.33], [5.02, 2.47, 10.09]], "O": [[5.89, 7.93, 7.3], [0.16, 4.57, 6.98], [0.83, 9.64, 3.29], [10.48, 9.38, 8.22], [7.71, 3.19, 8.96], [0.02, 10.0, 0.92], [4.78, 9.1, 0.9], [2.24, 10.15, 5.48], [8.45, 8.85, 6.66], [6.89, 5.8, 8.36], [3.4, 8.5, 10.24], [0.65, 8.91, 10.15], [10.77, 3.07, 3.44], [0.53, 0.38, 10.3], [5.91, 1.28, 8.96], [10.17, 2.02, 5.94], [4.0, 10.61, 7.72], [8.3, 10.19, 2.96], [3.14, 5.92, 9.1], [2.48, 5.08, 5.17], [8.09, 1.23, 7.34], [4.24, 9.89, 3.31], [0.03, 5.45, 4.31], [8.24, 0.95, 10.24], [1.73, 7.46, 4.69], [4.7, 5.51, 7.02], [6.34, 8.28, 2.96], [8.62, 7.59, 1.48], [4.99, 10.67, 10.39], [3.24, 6.11, 0.35], [2.67, 10.65, 11.5], [11.06, 7.64, 2.17], [6.93, 6.06, 5.7], [8.94, 3.34, 11.49], [1.39, 2.67, 5.39], [7.72, 5.6, 10.78], [1.58, 9.5, 7.86], [1.9, 8.16, 1.32], [0.67, 0.55, 4.35], [9.8, 5.3, 2.34], [5.53, 6.85, 10.42], [8.32, 0.81, 4.54], [10.1, 4.93, 9.18], [1.59, 1.48, 1.09], [7.86, 1.03, 1.77], [4.23, 0.56, 1.77], [8.82, 7.58, 4.23], [11.06, 8.87, 5.75], [4.86, 3.91, 9.16], [10.36, 1.11, 0.77], [2.1, 0.55, 6.75], [6.83, 10.47, 8.23], [7.73, 8.03, 9.43], [0.13, 3.29, 10.93], [9.76, 11.05, 6.31], [3.47, 0.64, 4.31], [1.95, 5.76, 2.61], [9.11, 4.72, 4.76], [2.8, 3.74, 7.61], [4.01, 7.3, 2.62], [3.64, 1.72, 10.67], [9.54, 6.49, 6.87], [10.47, 6.07, 0.06], [6.08, 0.17, 3.55], [6.21, 3.0, 11.28], [0.36, 7.09, 8.27]], "Si": [[6.09, 6.33, 7.04], [10.32, 4.62, 3.69], [2.54, 10.54, 7.13], [7.66, 0.15, 3.18], [3.87, 4.77, 8.2], [0.36, 8.68, 8.58], [2.1, 0.31, 5.1], [4.86, 8.66, 2.47], [1.56, 5.98, 4.18], [6.98, 6.63, 9.75], [7.61, 1.57, 8.84], [9.99, 6.66, 1.46], [9.01, 0.89, 6.02], [0.56, 8.86, 1.95], [9.95, 9.5, 6.68], [4.02, 9.69, 11.16], [4.5, 11.49, 3.22], [2.75, 6.83, 1.72]]}}, "density": {"method": "The volume that VASP's r²SCAN+rVV10 gave after the learned potential's quench.", "known_error": "It was 4% from the measured density (root mean square) in 45 oxide glasses and dense films.", "g_per_cm3": 2.75}, "thermal_conductivity": {"method": "Calculated by the harmonic theory of Allen and Feldman, in r²SCAN+rVV10 without spin, by our plane-wave PAW DFT code. That relaxed the cell's atoms again at its volume, to 0.003 eV/Å, and found its force constants by perturbation theory, at 500 eV and Γ. They were interpolated to 4×4×4 wavevectors, with the long-ranged forces of the Born charges. A mode's diffusivity sums its couplings to the others by the heat flux, and we gave that sum's delta function a Gaussian's standard deviation of 1.4 meV, which is four spacings of the lower half of the modes. The modes have Bose–Einstein statistics, and the structure is frozen at every temperature. Anharmonicity, the long free paths of sound waves, any electrons' heat and a film's interfaces are left out.", "known_error": "It usually reads low, and it failed its check on films. For about 55 bulk oxide glasses at room temperature, it gave a median 0.8 of the measured value, and 0.65 to 1.1 for eight in ten. About a quarter of those were measured as diffusivities, which we multiplied by our own heat capacities. For 19 oxide and nitride films the median was 0.8 too, but that range was 0.5 to 1.6, and it predicted the changes between one laboratory's films no better than assuming none. In–Zn and In–Ga–Zn oxides read 0.45 to 0.75, and no oxide of Hf or Zr could be checked. Other temperatures are nearly unchecked, and the cold values can be much lower still, as Si₃N₄'s was at 100 K.", "at_300_k_w_per_m_k": 0.696, "along_x_y_and_z_at_300_k_w_per_m_k": [0.712, 0.646, 0.732], "by_temperature_w_per_m_k": {"100 K": 0.397, "150 K": 0.521, "200 K": 0.6, "250 K": 0.656, "300 K": 0.696, "400 K": 0.752, "500 K": 0.788, "600 K": 0.811}}, "dielectric_response": {"method": "Perturbation theory in r²SCAN+rVV10 by our DFT code, on a shifted 2×2×2 mesh, with the ions' part from the harmonic modes at Γ. One soft mode can dominate that part in a cell.", "known_error": "These weren't themselves checked against measurements. In 356 oxide cells both constants were a median 2% above those of a method in VASP, whose static constant erred by about 25% against measured oxides. That one was 1.6 to 1.8 times too high for five of nine films with much La or Zr, and only 0.4 to 0.6 of the four highest measured constants, those of Nb₂O₅, SrTa₂O₆, LaLuO₃ and a bismuth borate.", "electronic_dielectric_constant": 2.32, "static_dielectric_constant": 4.54, "mean_born_charges_e": {"Al": 2.72, "Ge": 3.18, "O": -1.62, "Si": 3.22}}, "run_times": ["r²SCAN+rVV10 relaxation, perturbation theory with a field and Allen–Feldman sums in our DFT code (100 atoms): 607 s on 16 vCPUs (AMD EPYC)."]}